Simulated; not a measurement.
{"formula": "Co3AlO6", "space_group": "C2/m", "property": "magnetic ground state among collinear orders", "method": {"name": "r²SCAN+U (U = 2.3 eV on Co)", "program": "dft", "known_error": "On oxides and halides with a U in our tests, it told rightly whether a magnet has a net moment or is an antiferromagnet in 158 of 184, missed measured ordered moments by 0.3 μB on average, and gave an order to 10 of 11 that really have none. Its competing phases and elements may have used any of our builds. Put on one zero, their energies agreed within 0.13 meV per atom in nine of ten, but about one magnetic run in fifty ended in another state."}, "notes": ["The moments are spins alone, and a site's is that within a sphere whose radius is about 0.4 of its atom's shortest bond.", "A label such as Co1 counts that element's sites, in the structure's order."], "caution": "Some of these results are doubtful; see the notes after them.", "structure": {"cell": {"a": 9.801, "b": 5.733, "c": 13.833, "beta": 90.48}, "sites": [["Co", "4e", 0.25, 0.25, 0], ["Co", "4i", 0.0119, 0, 0.8805], ["Co", "4i", 0.3313, 0, 0.7922], ["Co", "4i", 0.3398, 0, 0.547], ["Co", "8j", 0.0848, 0.2489, 0.6656], ["Al", "4i", 0.1637, 0, 0.3371], ["Al", "4i", 0.3341, 0, 0.1665], ["O", "4i", -0.0019, 0, 0.2611], ["O", "4i", 0.1631, 0, 0.5972], ["O", "4i", 0.1799, 0, 0.0797], ["O", "4i", 0.317, 0, 0.9294], ["O", "4i", 0.3329, 0, 0.4071], ["O", "4i", 0.4811, 0, 0.2541], ["O", "8j", 0.0805, 0.238, 0.4048], ["O", "8j", 0.1003, 0.2645, 0.9126], ["O", "8j", 0.2446, 0.2829, 0.7458]], "relaxed_in": "r²SCAN+U (U = 2.3 eV on Co)", "starting_structure": "a calculated one from the Materials Project"}, "values": {"magnetic_order": "ferromagnetic", "kind_of_order_is_decided_in_this_method": true, "net_moment_μB_per_formula_unit": 6.0, "magnetisation_T": 0.72, "site_moments_μB": {"Co1": 0.28, "Co2": 2.74, "Co3": 2.57, "Co4": 2.78, "Co5": 0.11, "O1": 0.1, "O2": 0.3, "O3": 0.06, "O4": 0.33, "O5": 0.08, "O6": 0.06, "O7": 0.28, "O8": 0.28, "O9": 0.08}, "spin_polarisation_at_fermi_level_percent": -100, "whole_band_gap_of_the_insulating_spin_eV": 2.22, "list_of_orders": [{"order": "parallel spins", "energy_meV_per_magnetic_atom": 0}, {"order": "spins opposed in none of the Co5–Co5 pairs at 2.85 Å, none at 2.88 Å, none of the Co4–Co5 pairs at 3.23 Å, none of the Co3–Co5 pairs at 3.30 Å and 1/3 of the Co4–Co5 pairs at 3.33 Å (1.7 to 2.8 μB on Co)", "energy_meV_per_magnetic_atom": 374}, {"order": "spins opposed in none of the Co5–Co5 pairs at 2.85 Å, none at 2.88 Å, all of the Co4–Co5 pairs at 3.23 Å, all of the Co3–Co5 pairs at 3.30 Å and all of the Co4–Co5 pairs at 3.33 Å (2.6 to 2.8 μB on Co)", "energy_meV_per_magnetic_atom": 407}, {"order": "spins opposed in all of the Co5–Co5 pairs at 2.85 Å, all at 2.88 Å, half of the Co4–Co5 pairs at 3.23 Å, half of the Co3–Co5 pairs at 3.30 Å and 1/3 of the Co4–Co5 pairs at 3.33 Å (2.6 to 2.8 μB on Co)", "energy_meV_per_magnetic_atom": 510}]}, "ground_state": {"method": "r²SCAN+U", "program": "dft", "energy_above_hull_meV_per_atom": 109}, "notes_on_the_results": {"notes": ["By their coarse meshes of k-points, the list's energies can be several meV off.", "The polarisation is averaged over about 0.1 eV, and is negative since it favours the minority spin.", "This is the lowest state found from 57 collinear starts. The list's distances and energies, per magnetic atom, are from rougher runs with fewer k-points, on the structure relaxed from parallel spins. With the two compared states relaxed and with the full k-points, the best other state (spins opposed in none of the Co5–Co5 pairs at 2.85 Å, none at 2.88 Å, all of Co4–Co5 at 3.23 Å, all of Co3–Co5 at 3.30 Å and all of Co4–Co5 at 3.33 Å) lies 163 meV per magnetic atom higher. The list leaves out further states, from +443 up. The atoms that count as magnetic here are half of the Co.", "The best other state, which lay at +407 meV per magnetic atom in the rougher runs, has relaxed into a structure that differs from the ground state's by a strain of up to 2.4% and shifts of up to 0.23 Å. A start with parallel spins that is relaxed from there reaches no clearly lower form.", "In its magnetic order, a distortion strains the crystal by up to 0.3% and shifts atoms by up to 0.03 Å, which is averaged out in the structure that is given.", "The electrons with a U may settle in several states, and this is the lowest that a search found in this cell. A run that starts from free atoms' orbitals, with high parallel spins, ends instead in another metallic state. That lies 103 meV per atom above the lowest state that a search of the orbitals finds, with both on a starting guess that a learned potential had relaxed and DFT hadn't.", "It is a half-metal, with its gap in the majority spin.", "The crystal comes out as a metal with its U, which suits insulators: a U favours moments, and an order of charges or orbitals that would open a gap can be missed."]}}